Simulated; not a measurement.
{"formula": "K3Ir(CN)6", "space_group": "Pbcn", "property": "Mössbauer parameters", "of": {"nucleus": "193Ir"}, "method": {"name": "r²SCAN", "program": "dft", "known_error": "These runs use's own PAW data, which differ from the ground state's."}, "notes": ["Spin–orbit coupling is left out, which can move the gradients at and beside Ir. In our tests it moved some heavy elements' by next to nothing, and Bi's in Bi₂Se₃ by over half.", "The line was fitted to shifts from −2.26 to +0.26 mm/s, so one outside that range may be further off.", "The remaining notes are on the crystal's structure and ground state.", "The gap in r²SCAN is typically 20 to 30% too narrow, by our tests.", "With spin–orbit coupling a gap in r²SCAN is usually too narrow, so it needn't be nearer the real one than the gap without."], "caution": "The crystal's structure or ground state is in some doubt; see the notes after the results.", "values": {"sites": {"Ir": {"isomer_shift_mm_per_s": 0.34, "quadrupole_splitting_mm_per_s": -0.41, "Vzz_1e21_V_per_m2": -2.67, "asymmetry": 0.17, "Vzz_axis": "towards a neighbouring C"}}}, "structure": {"cell": {"a": 10.546, "b": 8.427, "c": 13.593}, "sites": [["K", "4c", 0, 0.1281, 0.25], ["K", "8d", 0.2343, 0.1239, 0.5007], ["Ir", "4c", 0, 0.6241, 0.25], ["C", "8d", 0.0562, 0.2062, 0.8449], ["C", "8d", 0.0569, 0.4569, 0.3464], ["C", "8d", 0.172, 0.3757, 0.6867], ["N", "8d", 0.0883, 0.1055, 0.8978], ["N", "8d", 0.0901, 0.3601, 0.4017], ["N", "8d", 0.2297, 0.1252, 0.1477]], "relaxed_in": "r²SCAN", "starting_structure": "a measured one from the Crystallography Open Database"}, "ground_state": {"method": "r²SCAN", "program": "dft", "energy_above_hull_meV_per_atom": 0, "magnetic_order": "none"}, "notes_on_the_results": {"notes": ["The parameters are for atoms at rest. Velocities are for the γ ray of 73 keV. The splitting has the sign of eQVzz, for the ground level's tabulated quadrupole moment Q of +751 mb (Stone, IAEA, INDC(NDS)-0833, 2021).", "By Löwdin's projections in the DFT code, Ir's d orbitals hold 7.49 electrons, and dxy + dx²−y² − (dxz + dyz)/2 − dz² is 0.00, with z along the axis of Vzz. These counts move charge from anions to cations, so they compare only between sites with like neighbours, and to about 0.03 electron. A positive imbalance makes Vzz more positive, but uneven p orbitals, which aren't counted, often outweigh it.", "The isomer shift is against Ir metal, from the density at the nucleus by a straight line that is fitted to the measured shifts of 7 sites. So few sites make the known error itself unsure, and five of them are complex ions, which we calculated in salts of our own choice.", "The remaining notes are on the crystal's structure and ground state.", "The ground state's band edges weren't searched for again with spin–orbit coupling, so its gap with that may be too wide."]}, "run_times": {"this_property": ["r²SCAN single point with electric field gradients (64 atoms, 36 k-points): 2.7 min on 4 vCPUs (Intel Xeon).", "r²SCAN single point (64 atoms, 36 k-points): 44 s on 16 vCPUs (AMD EPYC).", "Together these used 23 vCPU-minutes."]}}